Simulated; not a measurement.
{"formula": "Ni5GeTe2", "space_group": "I4/mmm", "property": "optical response and colour of a metal", "method": {"name": "r²SCAN+rVV10", "program": "dft", "known_error": "In our tests on 21 metals, its reflectance near 633 nm missed the measured one by 4 percentage points in the median, but by 19 to 28 in copper, TiN and AuAl₂, and in an earlier test by 38 in VN."}, "notes": ["The spectrum is that of independent particles, without local fields or spin–orbit coupling. The free electrons' damping isn't calculated, but taken as 0.1 eV. The transitions between bands are smeared by 0.1 eV, and their lifetimes, which would smooth peaks and dips, are left out.", "A reflectance is a flat surface's at normal incidence, and the colour is that of its mirror reflection in daylight. They and ε are means over polarisations. The film is free-standing and has that mean ε, and the sunlight is AM1.5G. The sphere is far smaller than the wavelength, and a value for a range is a mean over photon energy.", "These are the figures of the magnetic order that is given, and can change much with that order. The plasma energy and colour can be far off if the moments are false. Local fields would change ε most for light polarised perpendicular to its layers.", "The lowest plasmon is taken as the first energy at which ε₁ rises through zero with an ε₂ under 2, or under 5 if that zero is sharp. The strongest peak of energy loss can lie far higher. Over 8 eV ε₁ often grazes zero, so the plasmon can be many eV wide, and another zero could have counted. Its energy hasn't been tested against measurement."], "caution": "The crystal's structure or ground state is in some doubt; see the notes after the results.", "structure": {"cell": {"a": 3.64, "c": 19.217}, "sites": [["Ni", "2a", 0, 0, 0], ["Ni", "8g", 0, 0.5, 0.0868], ["Ge", "2b", 0, 0, 0.5], ["Te", "4e", 0, 0, 0.175]], "relaxed_in": "r²SCAN+rVV10", "starting_structure": "a guess, made by putting other elements into another crystal's structure, and relaxing or resizing it with learned potentials"}, "values": {"unscreened_plasma_energy_of_free_electrons_eV": 3.21, "least_unscreened_plasma_energy_over_polarisations_eV": 1.02, "polarisation_of_plasmon_and_onset": "across c", "lowest_plasmon_eV": 18.2, "interband_onset_eV": null, "reflectance_percent": {"450 nm": 51, "550 nm": 62, "633 nm": 64, "650 nm": 64}, "permittivity_at_633_nm": {"ε1": -8.9, "ε2": 22}, "interband_ε2": {"0.5 eV": 36, "0.75 eV": 41, "1 eV": 26, "1.25 eV": 40, "1.5 eV": 33, "2 eV": 21, "3 eV": 6.3, "5 eV": 7.7}, "plasmonic_quality_−ε1/ε2_at_633_nm": 0.4, "colour_CIELAB": {"L*": 82, "a*": -1, "b*": 10, "C*": 10}, "sunlight_absorbed_by_an_opaque_piece_percent": 41, "daylight_through_a_10_nm_film_percent": 27, "width_of_hyperbolic_range_eV": 0.0, "absorption_of_a_small_sphere_in_water_um2_per_um3": {"400 to 700 nm": 24, "700 to 1350 nm": 3.9}, "mean_interband_ε2_from_800_to_2500_nm": 34}, "ground_state": {"method": "r²SCAN+rVV10", "program": "dft", "energy_above_hull_meV_per_atom": 0, "magnetic_order": "antiferromagnetic", "kind_of_order_is_decided_in_this_method": false}, "notes_on_the_results": {"notes": ["The free electrons' plasma energy is 3.21 eV (3.9 across c and 1.0 along c). The plasmon is given for light polarised across c, where the crystal conducts best. That polarisation's ε₁ first rises through zero at 0.57 eV, but with an ε₂ of 43 that is too damped to count as a plasmon. The lowest zero that is sharp, or has little loss, is the plasmon at 18.20 eV.", "Up to 8 eV, the mean ε₂ of the transitions between bands has local peaks of 40 at 1.3 eV and 8.3 at 4.3 eV. For light polarised across c, the ε₂ of the transitions between bands is already over 1 at 0.3 eV, the lowest energy that is looked at, so no onset is given. A clear window, in which it stays under 1 just above the plasmon, is looked for only where the plasmon lies under 5 eV.", "At 633 nm, depending on the polarisation, it reflects 63% across c and 66% along c, a contrast of 3 points.", "Between 0.5 and 5 eV, a small sphere of it in water absorbs with its most prominent peak at 3.00 eV, where its cross-section for each volume is 42 μm² per μm³ and ε is −2.8 + 7.1i for the polarisation that absorbs most. The sphere's plasmon needs ε₁ near −3.5 and a small ε₂.", "From 5.01 eV to 6.36 eV, ε₁ is negative for one polarisation and positive for another, and that is the widest of several such stretches. But to count as hyperbolic it has to be larger in size than ε₂ in both, and no such range is 0.05 eV wide. Within that stretch it comes nearest at 5.19 eV, where ε is 1.4 + 6.2i across c and −2.2 + 9.9i along c.", "The remaining notes are on the crystal's structure and ground state.", "The magnetic order is undecided, since the lowest states are too close to rank with confidence. Only some starts reach its moments, and DFT often gives such a metal moments that the real one lacks, so this one's may not be real.", "The moments vanish in a run with spin–orbit coupling, so the magnetic order that is given may exist only without it."]}, "run_times": {"this_property": ["r²SCAN+rVV10 single point with independent-particle optics (8 atoms, 675 k-points, 134 bands, k·p interpolation between the k-points, spin-polarised): 70 s on 16 vCPUs (AMD EPYC)."]}}